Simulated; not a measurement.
{"formula": "CeErS3", "space_group": "P2_1/m", "property": "a calculation that gave no result", "of": {"calculation": "small strains"}, "method": {"name": "small strains, for the crystal as relaxed in r²SCAN", "program": "Our DFT code for the ground state"}, "notes": ["The remaining notes are on the crystal's structure and ground state.", "Er is calculated as trivalent, with its 4f electrons held in the core, so their moment and levels are left out. Its PAW file is pslibrary's, regenerated with an added f projector that was set by agreement with VASP.", "r²SCAN leaves the 4f electron of trivalent Ce at the Fermi level, which can make an insulator a metal. A partly filled 4f shell has several states in r²SCAN, and a calculation can end in one that is up to 0.1 eV per atom above the lowest.", "Beside the open 4f shell of trivalent Ce, Eu or Yb, the gap in r²SCAN usually opens at the 4f levels, and was 4 to 8 times too narrow in our tests on five oxides.", "r²SCAN can choose the wrong magnetic order, or give one to a crystal that really has none."], "caution": "The crystal's structure or ground state is in some doubt; see the notes after the results.", "structure": {"cell": {"a": 11.022, "b": 3.965, "c": 21.53, "beta": 101.28}, "sites": [["Ce", "2e", 0.0901, 0.25, 0.3636], ["Ce", "2e", 0.2001, 0.25, 0.0374], ["Ce", "2e", 0.3084, 0.25, 0.2334], ["Ce", "2e", 0.6972, 0.25, 0.2666], ["Er", "2e", 0.0303, 0.25, 0.8509], ["Er", "2e", 0.1798, 0.25, 0.546], ["Er", "2e", 0.4464, 0.25, 0.9167], ["Er", "2e", 0.5225, 0.25, 0.5875], ["S", "2e", 0.037, 0.25, 0.2295], ["S", "2e", 0.1253, 0.25, 0.6631], ["S", "2e", 0.2545, 0.25, 0.8237], ["S", "2e", 0.3641, 0.25, 0.4646], ["S", "2e", 0.4538, 0.25, 0.1346], ["S", "2e", 0.494, 0.25, 0.7201], ["S", "2e", 0.6436, 0.25, 0.0137], ["S", "2e", 0.6578, 0.25, 0.4016], ["S", "2e", 0.7482, 0.25, 0.6732], ["S", "2e", 0.795, 0.25, 0.8647], ["S", "2e", 0.9142, 0.25, 0.5367], ["S", "2e", 0.9421, 0.25, 0.0564]], "relaxed_in": "r²SCAN", "starting_structure": "a calculated one from the Materials Project"}, "ground_state": {"method": "r²SCAN", "program": "our DFT code", "energy_above_hull_meV_per_atom": 2, "magnetic_order_without_the_4f_moments_of_Er": "ferromagnetic", "kind_of_order_is_decided_in_this_method": false}, "notes_on_the_results": {"notes": ["A strained cell's electrons did not reach self-consistency.", "The remaining notes are on the crystal's structure and ground state.", "The magnetic order is undecided, since the lowest states are too close to rank with confidence.", "A distortion to a lower symmetry shifts atoms by up to 0.03 Å, which is averaged out in the structure that is given."]}, "run_times": {"this_calculation": ["Our DFT code, r²SCAN relaxation in a fixed cell for the elastic constants, with its SCF unconverged, 14 runs (80 atoms, 40 k-points, spin-polarised): 31 to 89 min each on 32 vCPUs, summing to 12 h."]}}